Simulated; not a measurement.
{"formula": "BaMnO3", "space_group": "R-3m", "property": "surface energy and band edges", "of": {"face": "(0 1 -1 2)", "termination": "half a plane of O, with Ba at 0.27 Å beneath it as cut"}, "method": {"name": "r²SCAN+U (U = 1.7 eV on Mn) on a slab, with HSE06 for the band edges that are marked so", "program": "dft", "known_error": "Magnets with a gap are untested, and on ten faces of other crystals ionisation energies were on average 0.8 eV too low in r²SCAN and 0.4 eV off in HSE06, and up to 1.7 and 1.1 too low. No slab in those tests had a U."}, "notes": ["The slab was started in the crystal's magnetic order, and no other was tried at the face.", "The band edges are the crystal's own, and leave out the face's states in the gap.", "The moments are sizes, for each element's outermost atoms, however deep those lie. Each is within a sphere whose radius is about 0.4 of its atom's shortest bond, so a change in that bond at the face changes the value by that alone.", "The cut leaves half of one plane on each side, and a face that ends in a whole plane can have very different values.", "The cut breaks 32.0 Ba–O (2.84 to 2.96 Å) and 4.6 Mn–O (1.92 Å) bonds per nm², for the two new faces together.", "With a U, the d or f electrons at a face may have several states, and no other was sought.", "The slab is bare and stoichiometric. A learned potential (PET-OMat) chose its cut and starting positions, from which r²SCAN+U relaxed it, with its middle held. A reconstruction may have been missed.", "The remaining notes are on the crystal's structure and ground state.", "In our tests on oxides, the gap in r²SCAN with a U missed measured ones by 0.5 eV on average, and was about as often too wide as too narrow.", "r²SCAN+U can choose the wrong magnetic order, or give one to a crystal that really has none."], "values": {"surface_energy_J_per_m2": 1.08, "ionisation_energy_eV": 4.99, "electron_affinity_eV": 2.63, "ionisation_energy_hse06_eV": 5.77, "electron_affinity_hse06_eV": 2.21, "gap_at_face_eV": 1.75, "filled_surface_states_above_valence_top_eV": 0.32, "empty_surface_states_below_conduction_bottom_eV": 0.3, "tensile_surface_stress_averaged_over_directions_N_per_m": 0.6, "outer_atoms_move_out_from_slab_middle_A": {"O": -0.28}, "moment_within_spheres_of_topmost_atoms_μB": {"Mn": 2.38}, "their_moment_within_spheres_in_the_crystal_μB": {"Mn": 2.57}}, "structure": {"cell": {"a": 5.673, "c": 20.963}, "sites": [["Ba", "3a", 0, 0, 0], ["Ba", "6c", 0, 0, 0.2193], ["Mn", "3b", 0, 0, 0.5], ["Mn", "6c", 0, 0, 0.3813], ["O", "9e", 0.5, 0, 0], ["O", "18h", 0.1469, 0.8531, 0.5585]], "relaxed_in": "r²SCAN+U (U = 1.7 eV on Mn)", "starting_structure": "a calculated one from the Materials Project", "slab": {"atoms": 150, "thickness_A": 22.2, "surface_cell": {"a": 5.67, "b": 15.43, "gamma": 90.0}}}, "ground_state": {"method": "r²SCAN+U", "program": "dft", "energy_above_hull_meV_per_atom": 0, "magnetic_order": "antiferromagnetic"}, "run_times": {"this_property": ["The learned potential PET-OMat, first guess at the structure, which DFT may not use (30 atoms): 15 s on 4 vCPUs (Intel Xeon).", "The learned potential PET-OMat, screening and relaxations of candidate slabs, 4 runs: from 71 s (at most 96 atoms, 1 face) to 8.3 min (at most 200 atoms, 6 faces) on 16 vCPUs, summing to 15 min.", "r²SCAN+U single point, 11 runs (spin-polarised, cell with vacuum): from 37 s (90 atoms, 3 k-points) to 5.6 min (150 atoms, 8 k-points) on 16 vCPUs (AMD EPYC), summing to 30 min.", "r²SCAN+U single point, 4 runs (spin-polarised): from 67 s (30 atoms, 48 k-points) to 7.9 min (90 atoms, 8 k-points, cell with vacuum) on 4 vCPUs (Intel Xeon), summing to 12 min.", "r²SCAN+U single point (90 atoms, 8 k-points, spin-polarised, cell with vacuum): 6 s on one H100 GPU.", "r²SCAN+U relaxation in a fixed cell (90 atoms, 6 k-points, spin-polarised, cell with vacuum, 6 steps): 9 s on one H100 GPU.", "r²SCAN+U relaxation in a fixed cell (90 atoms, 6 k-points, spin-polarised, cell with vacuum, 7 steps): 1.8 min on 16 vCPUs (Intel Xeon 6975P-C).", "r²SCAN+U relaxation in a fixed cell, 6 runs (spin-polarised, cell with vacuum): from 98 s (90 atoms, 3 k-points, 7 steps) to 5.9 min (150 atoms, 6 k-points, 5 steps) on 16 vCPUs (AMD EPYC), summing to 23 min.", "r²SCAN+U single point with band energies, 4 runs (150 atoms, 8 k-points, spin-polarised, cell with vacuum): from 8.0 min to 13 min (both of those: bands at 18 k-points) on 16 vCPUs, summing to 42 min.", "r²SCAN+U single point with band energies (30 atoms, 25 k-points, bands at 1 k-point, spin-polarised): 19 s on 4 vCPUs (AMD EPYC).", "HSE06 single point with band energies (30 atoms, 25 k-points, bands at 1 k-point, spin-polarised): 63 s on 16 vCPUs (Intel Xeon).", "HSE06 single point, 4 runs (90 atoms, 3 k-points, spin-polarised, cell with vacuum): 5.5 to 7.9 min each on 16 vCPUs (AMD EPYC), summing to 27 min.", "Together these used 38 vCPU-hours and 14 s of an H100.", "These runs were for 4 cuts of its faces together."]}}